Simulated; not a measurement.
{"formula": "BeInVF6", "space_group": "P1", "property": "electric field gradients and quadrupole couplings", "method": {"name": "r²SCAN+U+rVV10 (U = 1 eV on V)", "program": "dft", "known_error": "In our tests on 74 crystals, none a known magnet or with a U, 83 quadrupole couplings lay typically 10% from the measured ones, but small ones can be far off, and in four salts with nearly degenerate d orbitals Fe's Mössbauer splittings were mostly 1.6 to 3 times too large."}, "notes": ["The gradients are for atoms at rest. Vzz is the tensor's principal value of largest size. A coupling is the size of eQVzz/h, for the isotope's tabulated quadrupole moment Q (Stone, IAEA, INDC(NDS)-0833, 2021). A site's number counts its element's sites in the structure's order.", "Spin–orbit coupling is left out, which can move the gradients at and beside In. In our tests it moved some heavy elements' by next to nothing, and Bi's in Bi₂Se₃ by over half.", "The gradients are those of the magnetic state, whose order, uneven filling of the orbitals or slight distortion can give a site a gradient or an asymmetry that the structure's symmetry forbids. Where it makes a site's atoms differ, the largest is given. An NQR line leaves out the hyperfine field of that order, which would split it.", "The remaining notes are on the crystal's structure and ground state.", "In our tests on five chlorides and bromides, the gap in r²SCAN with a U was up to 1.5 eV too narrow. We have tested no fluoride, whose gap may be several eV too narrow.", "r²SCAN+U+rVV10 can choose the wrong magnetic order, or give one to a crystal that really has none."], "caution": "Some of these results are doubtful; see the notes after them.", "values": {"sites": {"Be": {"Vzz_1e21_V_per_m2": 0.149, "asymmetry": 0.96, "isotope": "9Be", "quadrupole_coupling_size_MHz": 0.191, "highest_NQR_line_MHz": 0.109}, "In": {"Vzz_1e21_V_per_m2": -8.53, "asymmetry": 0.38, "Vzz_axis": "at 36° to its shortest bond (to F)", "isotope": "115In", "quadrupole_coupling_size_MHz": 159, "highest_NQR_line_MHz": 26.2}, "V": {"Vzz_1e21_V_per_m2": -7.23, "asymmetry": 0.29, "isotope": "51V", "quadrupole_coupling_size_MHz": 9.09, "highest_NQR_line_MHz": 1.93}, "F1": {"Vzz_1e21_V_per_m2": -6.87, "asymmetry": 0.33}, "F2": {"Vzz_1e21_V_per_m2": -5.39, "asymmetry": 0.8}, "F3": {"Vzz_1e21_V_per_m2": -7.03, "asymmetry": 0.92}, "F4": {"Vzz_1e21_V_per_m2": 10.5, "asymmetry": 0.27}, "F5": {"Vzz_1e21_V_per_m2": 7.35, "asymmetry": 0.44}, "F6": {"Vzz_1e21_V_per_m2": 8.43, "asymmetry": 0.61}}}, "structure": {"cell": {"a": 4.803, "b": 5.261, "c": 5.683, "alpha": 87.22, "beta": 86.54, "gamma": 65.73}, "sites": [["Be", "1a", 0, 0, 0], ["In", "1a", 0.3013, 0.2914, 0.4522], ["V", "1a", 0.5667, 0.6365, 0.8956], ["F", "1a", 0.1968, 0.9589, 0.76], ["F", "1a", 0.2639, 0.8058, 0.1641], ["F", "1a", 0.3624, 0.4164, 0.84], ["F", "1a", 0.7597, 0.8789, -0.0096], ["F", "1a", 0.7945, 0.5542, 0.6114], ["F", "1a", 0.8666, 0.3056, 0.0718]], "relaxed_in": "r²SCAN+U+rVV10 (U = 1 eV on V)", "starting_structure": "a calculated one from the Alexandria database"}, "ground_state": {"method": "r²SCAN+U+rVV10", "program": "dft", "energy_above_hull_meV_per_atom": 71, "magnetic_order": "ferromagnetic", "kind_of_order_is_decided_in_this_method": false}, "notes_on_the_results": {"notes": ["By Löwdin's projections, In's p orbital along the axis of Vzz holds 0.25 electrons, and the two across it 0.15 each on average. These counts move charge from anions to cations, so they compare only between sites with like neighbours, and to about 0.03 electron. In our tests an imbalance of under 0.2 electron followed the gradient poorly.", "Where the asymmetry is near 1, Vzz's sign and axis say little.", "The remaining notes are on the crystal's structure and ground state.", "The magnetic order is undecided, since the lowest states are too close to rank with confidence.", "The gap depends on the order: in r²SCAN+U+rVV10 and on the same k-points, another state, with opposed spins and no net moment, has a gap that is 0.11 eV wider.", "The electrons with a U may settle in several states, and this is the lowest that a search found in this cell."]}, "run_times": {"this_property": ["r²SCAN+U+rVV10 single point with electric field gradients (9 atoms, 336 k-points, spin-polarised): 38 s on 16 vCPUs (Intel Xeon).", "r²SCAN+U+rVV10 single point (9 atoms, 336 k-points, spin-polarised): 54 s on 16 vCPUs (Intel Xeon).", "Together these used 25 vCPU-minutes."]}}